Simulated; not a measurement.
{"reaction": "TaEtF4 → TaF4 + Et", "what": "Loss of Et from ethyltetrafluorotantalum as a radical, in the gas", "ligands": {"Et": "ethyl"}, "about": "Each species is calculated as one uncharged molecule in vacuum, in its lowest form found, whatever its form in a real solid, liquid or vapour. Molecules are chosen to fill series, and some have never been made.", "series": ["Loss of X from TaF4X as a radical, in the gas", "Loss of Et from TaEtZ4 as a radical, in the gas"], "method": {"program": "The DFT code, in Gaussian basis sets, with all electrons and scalar relativity (X2C).", "structures": "Shapes, conformers and spins were searched with the learned potential OrbMol-v2. The lowest few of each spin were then relaxed in PBE0-D3(BJ), which also gave the harmonic vibrations. That used x2c-TZVPPall on C and H, and the energies' basis on other atoms.", "energies": "Single points on those structures, each with a search for lower electronic states, in x2c-TZVPPall (quadruple zeta from K on) with added diffuse functions, and with no counterpoise correction. Open shells are unrestricted, and so is a singlet where that lowers it. Each species has the spin that is lowest in ωB97M-V, which is the main method. ωB97M(2) is a double hybrid. Its second-order term can fail badly for a partly filled d shell, above all in the first row.", "CCSD(T)": "On restricted Hartree–Fock orbitals, in x2c-TZVPPall, plus MP2's change on going to x2c-QZVPPall with added diffuse functions. Hf to Hg instead have cc-pwCVTZ-PP and cc-pwCVQZ-PP, with core potentials. The valence is correlated, with any shells just under it, and the rest is frozen. It isn't extrapolated to a complete basis.", "thermal_terms": "An ideal gas at 1 bar, of rigid rotors with PBE0-D3(BJ)'s unscaled harmonic vibrations. The entropy of modes under about 100 cm⁻¹ is damped by Grimme's formula. Only one conformer counts, so entropies and free energies of floppy molecules are rough. All the methods share these terms, and the spin–orbit shift.", "charges_and_bond_orders": "Intrinsic charges and spin populations come from the DFT code's own form of intrinsic atomic orbitals, and bond orders are Wiberg–Mayer indices in similar orbitals.", "spin_orbit_coupling": "Its shift is that of self-consistent two-component PBE0, in a triple-zeta basis with spin–orbit core potentials on heavy atoms. A light degenerate radical has its first-order lowering instead, and a free F, Cl or Br atom has its hydride's shift plus that lowering (an atom's from the DFT code's built-in PBE atom)."}, "check_against_measurements": "On 30 measured transition metals' bond enthalpies (nearly all to F, Cl or methyl, and none of them to Zr or Hf), ωB97M-V is off by a mean of 18 kJ/mol (4.8%), and passes the marks that were set beforehand. Its changes between like molecules are 23% off, and 47 of the 49 clear ones have the right sign. The other methods' mean errors are PBE0-D3(BJ) 3.7%, r²SCAN-D4 6.2%, ωB97M(2) 5.3%, CCSD(T) 3.8% on 25. CCSD(T)'s leaves out 1 case with a free Cu atom or opposed spins, withheld by a rule made after this check showed that such values can be far off.", "check_of_the_search": "Of 139 random reactions that were searched again, with 2.5 times the effort and other random starts, 0 of 263 species and 2 of 32 saddles came out over 4 kJ/mol lower. The largest fall in a barrier was 41 kJ/mol (13%). The reaction enthalpies moved by a mean of 0.1 kJ/mol (0.04%). That leaves out 1 whose repeat hadn't ended.", "products_less_reactants": {"enthalpy_at_298_K_kJ_per_mol": {"ωB97M-V": 271.6, "PBE0-D3(BJ)": 265.4, "r²SCAN-D4": 259.5, "ωB97M(2)": 280.4, "CCSD(T)": 277.2}, "agreement": "The 5 values agree on its sign. They span 21 kJ/mol, or 8% of ωB97M-V's.", "its_parts_kJ_per_mol": {"ωB97M-V electronic energy": 283.6, "spin–orbit shift": -0.6, "PBE0-D3(BJ) zero-point energy": -14.7, "heating to 298 K": 3.3}, "PBE0-D3(BJ)_entropy_at_298_K_J_per_mol_K": 182, "ωB97M-V_Gibbs_energy_at_1_bar_kJ_per_mol": {"298 K": 217, "500 K": 179, "700 K": 142}, "D3(BJ)_dispersion's_part_of_PBE0's_value_kJ_per_mol": 9.8}, "the_broken_bond_in_PBE0-D3(BJ)": {"ligand": "Et", "distances_Å": {"Ta–C": 2.123}, "bond_order": 0.94, "relaxed_force_constant_N_per_m": 228, "ligand's_intrinsic_charge_e": -0.22, "ligand's_Bader_charge_e": -0.33, "electronic_energy_to_part_the_unrelaxed_fragments_kJ_per_mol": 350, "their_relaxation_afterwards_kJ_per_mol": {"the rest": -40, "the ligand": -33}}, "ceilings_on_the_rate": {"method": "A rough ceiling, as no path was searched: the equilibrium constant, times the rate at which the two products would rejoin if every collision of hard spheres 5 Å across did so, and at most kT/h. A barrier to rejoining, a change of spin or the need to line up makes the real rate lower, perhaps by powers of ten. It's the forward rate alone, in the high-pressure limit, so a small molecule at a reactor's pressure can be far slower, and a surface far faster. The rates aren't checked against measurements, and an error of 10 kJ/mol changes one 8-fold at 300 °C. The methods share their entropies, whose error can be tenfold too, and isn't in the spread.", "200 °C": {"log10_of_the_rate_per_s": {"ωB97M-V": -10.5, "PBE0-D3(BJ)": -9.8, "r²SCAN-D4": -9.1, "ωB97M(2)": -11.5, "CCSD(T)": -11.1}, "spread_across_methods_in_powers_of_ten": 2.3, "in_ωB97M-V": {"set_by": "the products' parting", "ΔH_kJ_per_mol": 271, "log10_of_the_prefactor_of_exp(−ΔH/RT)_per_s": 19.4}}, "300 °C": {"log10_of_the_rate_per_s": {"ωB97M-V": -5.3, "PBE0-D3(BJ)": -4.7, "r²SCAN-D4": -4.1, "ωB97M(2)": -6.1, "CCSD(T)": -5.8}, "spread_across_methods_in_powers_of_ten": 1.9, "in_ωB97M-V": {"set_by": "the products' parting", "ΔH_kJ_per_mol": 270, "log10_of_the_prefactor_of_exp(−ΔH/RT)_per_s": 19.3}}, "400 °C": {"log10_of_the_rate_per_s": {"ωB97M-V": -1.6, "PBE0-D3(BJ)": -1.1, "r²SCAN-D4": -0.7, "ωB97M(2)": -2.3, "CCSD(T)": -2.0}, "spread_across_methods_in_powers_of_ten": 1.6, "in_ωB97M-V": {"set_by": "the products' parting", "ΔH_kJ_per_mol": 269, "log10_of_the_prefactor_of_exp(−ΔH/RT)_per_s": 19.3}}}, "species": [{"species": "TaEtF4", "name": "ethyltetrafluorotantalum", "formula": "C2H5F4Ta", "spin": "singlet", "starts_relaxed": {"by the learned potential": 24, "by DFT, until clearly higher": 3}, "in_PBE0-D3(BJ)": {"bonds_to_the_centre": [{"ligand": "Et", "count": 1, "distances_Å": {"Ta–C": 2.123}, "bond_order": 0.94, "relaxed_force_constant_N_per_m": 228, "ligand's_intrinsic_charge_e": -0.22}, {"ligand": "F", "count": 2, "distances_Å": {"Ta–F": 1.878}, "bond_order": 0.8, "relaxed_force_constant_N_per_m": 436, "ligand's_intrinsic_charge_e": -0.48}, {"ligand": "F", "count": 2, "distances_Å": {"Ta–F": 1.852}, "bond_order": 0.85, "relaxed_force_constant_N_per_m": 467, "ligand's_intrinsic_charge_e": -0.45}], "angles_degrees": {"C–Ta–F": [88, 91, 114], "F–Ta–F": [90, 91, 132, 178]}, "centre's_charge_e": {"intrinsic": 2.08, "Bader": 3.01}, "dipole_moment_D": 1.98, "highest_filled_level_eV": -8.85, "orbital_gap_eV": 6.67, "zero_point_energy_kJ_per_mol": 192.2, "entropy_at_298_K_J_per_mol_K": 413, "strongest_harmonic_infrared_bands_[cm⁻¹,km/mol]": [[509, 32], [650, 269], [700, 186], [718, 49], [3052, 25]], "atoms_Å": "Ta 0.000 0.000 0.000; C -1.078 -1.333 -2.658; C -1.361 -0.271 -1.608; H -0.132 -1.151 -3.167; H -1.021 -2.328 -2.215; H -1.867 -1.348 -3.414; H -2.324 -0.439 -1.106; H -1.444 0.730 -2.053; F -1.117 1.380 0.611; F -0.397 -1.005 1.504; F 1.079 -1.391 -0.650; F 1.348 1.221 -0.349"}}, {"species": "TaF4", "name": "tantalum tetrafluoride", "formula": "F4Ta", "spin": "doublet", "⟨S²⟩_in_ωB97M-V": 0.751, "starts_relaxed": {"by the learned potential": 16, "by DFT, until clearly higher": 5}, "in_PBE0-D3(BJ)": {"bonds_to_the_centre": [{"ligand": "F", "count": 4, "distances_Å": {"Ta–F": 1.857}, "bond_order": 0.85, "relaxed_force_constant_N_per_m": 473, "ligand's_intrinsic_charge_e": -0.47}], "angles_degrees": {"F–Ta–F": [97, 140]}, "centre's_charge_e": {"intrinsic": 1.87, "Bader": 2.7}, "centre's_intrinsic_spin_population": 0.96, "dipole_moment_D": 0.0, "highest_filled_level_eV": -6.6, "orbital_gap_eV": 3.92, "zero_point_energy_kJ_per_mol": 21.7, "entropy_at_298_K_J_per_mol_K": 340, "strongest_harmonic_infrared_bands_[cm⁻¹,km/mol]": [[161, 44], [672, 56], [682, 401]], "atoms_Å": "Ta 0.000 0.000 0.000; F 0.083 1.720 -0.693; F -1.391 0.309 1.191; F 1.829 -0.321 0.011; F -0.521 -1.708 -0.510"}}, {"species": "Et", "name": "ethyl radical", "formula": "C2H5", "smiles": "[CH2]C", "spin": "doublet", "⟨S²⟩_in_ωB97M-V": 0.753}], "run_times": ["search over shapes, conformers and spins, with the learned potential OrbMol-v2, 3 runs (5 to 12 atoms): 14 to 59 s each on 4 vCPUs (AMD EPYC, Intel Xeon).", "PBE0-D3(BJ) relaxations and vibrations, in the DFT code (12 atoms): 363 s on 8 vCPUs (AMD EPYC).", "single points in four functionals, with PBE0's charges and bond orders, in the DFT code (12 atoms): 115 s on 8 vCPUs (AMD EPYC).", "PBE0-D3(BJ) relaxations and vibrations, in the DFT code, 2 runs (5 to 7 atoms): 20 to 732 s each on 4 vCPUs (AMD EPYC).", "single points in four functionals, with PBE0's charges and bond orders, in the DFT code, 2 runs (5 to 7 atoms): 19 to 60 s each on 4 vCPUs (AMD EPYC).", "PBE0 single points without and with spin–orbit coupling, in the DFT code, 3 runs (5 to 12 atoms): 6 to 18 s each on 4 vCPUs (AMD EPYC).", "CCSD(T) in a triple-zeta basis, and MP2 in a quadruple-zeta one, in the DFT code (12 atoms): 238 s on 16 vCPUs (AMD EPYC).", "CCSD(T) in a triple-zeta basis, and MP2 in a quadruple-zeta one, in the DFT code (5 atoms): 168 s on 8 vCPUs (AMD EPYC).", "CCSD(T) in a triple-zeta basis, and MP2 in a quadruple-zeta one, in the DFT code (7 atoms): 9 s on 4 vCPUs (AMD EPYC).", "PBE0-D3(BJ) single points of the two unrelaxed fragments, in the DFT code (5 atoms): 16 s on 4 vCPUs (AMD EPYC)."]}